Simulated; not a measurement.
{"formula": "MnTiTe3", "space_group": "R-3", "property": "band gap", "method": {"name": "HSE06, without phonons or spin–orbit coupling", "program": "dft", "known_error": "In our tests on 44 magnetic insulators of 3d metals, HSE06 missed the measured gap, mostly an edge of absorption, by 0.7 eV on average, and was usually too wide."}, "notes": ["Spin–orbit coupling, which is left out, may narrow or close this gap.", "In our tests on 257 tellurides, it took 0.2 eV off the gap in the median, and up to 0.6.", "HSE06's band edges were sought on its k-mesh, at points where the ground state's bands lie at or near their edges, and where its own levels pointed to a narrower gap. So a place that symmetry doesn't fix is usually taken from those bands, and is only rough.", "HSE06 can hold up moments and open a false gap in a compound that is really a metal, as many with one d electron or a mixed valence are.", "HSE06 with spin–orbit coupling isn't set up here for magnets.", "Coordinates of k are in the reciprocal axes of the conventional cell.", "The remaining notes are on the crystal's structure and ground state.", "r²SCAN+rVV10 can give a metal moments that are too large, or that the real one lacks, and can choose the wrong order."], "caution": "The crystal's structure or ground state is in some doubt; see the notes after the results.", "structure": {"cell": {"a": 6.951, "c": 18.878}, "sites": [["Mn", "6c", 0, 0, 0.1602], ["Ti", "6c", 0, 0, 0.3315], ["Te", "18f", 0.0088, 0.3333, 0.2508]], "relaxed_in": "r²SCAN+rVV10", "starting_structure": "a calculated one from the Alexandria database"}, "values": {"band_gap_eV": 0.18, "gap_type": "indirect", "valence_top_at": "Γ", "conduction_bottom_at": "zone-boundary point k = (0.5, 0, 0.5)", "least_direct_gap_eV": 0.37, "least_direct_gap_at": "near k = (0.04, 0.04, 0)", "band_gap_with_spin_orbit_eV": null}, "ground_state": {"method": "r²SCAN+rVV10", "program": "dft", "energy_above_hull_meV_per_atom": 66, "band_gap_eV": 0.0, "band_gap_with_spin_orbit_eV": 0.0, "magnetic_order": "antiferromagnetic"}, "notes_on_the_results": {"notes": ["The remaining notes are on the crystal's structure and ground state.", "The Mn and Ti ions lie on a symmetry axis and, by a rough count from the net moment, may have their d level partly filled, and no run started from a Jahn–Teller distortion that alternates from ion to ion. So r²SCAN+rVV10 could have missed a gap that needs such a distortion, or an order of the orbitals or charges.", "The ground state's bands, in r²SCAN+rVV10, touch or overlap only slightly, and that functional can close a real gap.", "Spin–orbit coupling takes the ground state's density of states at the Fermi level from 0.09 to 0.28 per eV per atom."]}, "run_times": {"this_property": ["HSE06 single point with band energies, 5 runs (10 atoms, 4×4×4 k-mesh, spin-polarised): from 78 s (bands at 4 k-points) to 2.5 min (bands at 15 k-points) on 16 vCPUs (AMD EPYC), summing to 8.8 min.", "PBEsol+U single point, 6 runs (10 atoms, 16 k-points, spin-polarised): 9 to 22 s each on 4 vCPUs (AMD EPYC), summing to 1.8 min.", "PBEsol+U search for the lowest filling of the orbitals (10 atoms, 16 k-points, spin-polarised, light settings): 91 s on 4 vCPUs (AMD EPYC).", "Together these used 2.6 vCPU-hours."]}}